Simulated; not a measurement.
{"formula": "Mn2TiSn", "space_group": "Fm-3m", "property": "magnetic ground state among collinear orders", "method": {"name": "r²SCAN", "program": "dft", "known_error": "On metals of V to Ni other than oxides and halides in our tests, it told rightly whether a magnet has a net moment or is an antiferromagnet in 82 of 96, made strong magnets' net moments 14% too large on average, and gave moments to 13 of 22 that have no magnetic order. Its competing phases and elements may have used any of our builds. Put on one zero, their energies agreed within 0.13 meV per atom in nine of ten, but about one magnetic run in fifty ended in another state."}, "notes": ["The moments are spins alone, and a site's is that within a sphere whose radius is about 0.4 of its atom's shortest bond.", "The values with spin–orbit coupling rest on a further run, with no atom moved and the spins started along c. All the others leave it out.", "Moments that are too large can reverse the polarisation's sign, as they do in iron.", "In our tests r²SCAN made most magnetic metals' net moments too large, a few by over half. A weak moment can be several times too large, and even a large one may not be real.", "r²SCAN's large moments on Mn made several metals' volumes over 5% too large in our tests."], "caution": "Some of these results are doubtful; see the notes after them.", "values": {"magnetic_order": "ferrimagnetic", "kind_of_order_is_decided_in_this_method": true, "net_moment_μB_per_formula_unit": 5.14, "magnetisation_T": 0.92, "site_moments_μB": {"Mn": 3.47, "Ti": -1.39, "Sn": -0.04}, "spin_polarisation_at_fermi_level_percent": -37, "with_spin_orbit": {"sizes_of_spin_moments_μB": {"Mn": 3.47, "Ti": 1.39}, "net_spin_moment_μB_per_formula_unit": 5.14}, "without_it_on_the_same_k_points": {"sizes_of_spin_moments_μB": {"Mn": 3.47, "Ti": 1.39}, "net_spin_moment_μB_per_formula_unit": 5.14}, "list_of_orders": [{"order": "the ground state's order (spins opposed in all of the Mn–Ti pairs at 2.76 Å and none of the Mn–Mn pairs at 3.19 Å)", "energy_meV_per_magnetic_atom": 0}, {"order": "spins opposed in 3/4 of the Mn–Ti pairs at 2.76 Å and half of the Mn–Mn pairs at 3.19 Å (0.8 μB on Ti)", "energy_meV_per_magnetic_atom": 135}, {"order": "spins opposed in 2/3 of the Mn–Mn pairs at 3.19 Å (no moment on Ti)", "energy_meV_per_magnetic_atom": 142}]}, "structure": {"cell": {"a": 6.38}, "sites": [["Mn", "8c", 0.25, 0.25, 0.25], ["Ti", "4a", 0, 0, 0], ["Sn", "4b", 0.5, 0.5, 0.5]], "relaxed_in": "r²SCAN", "starting_structure": "a calculated one from the Alexandria database"}, "ground_state": {"method": "r²SCAN", "program": "dft", "energy_above_hull_meV_per_atom": 0}, "notes_on_the_results": {"notes": ["By their coarse meshes of k-points, the list's energies can be several meV off.", "The polarisation is averaged over about 0.1 eV, and is negative since it favours the minority spin.", "Spins are opposed in all of the Mn–Ti pairs at 2.76 Å and in none of the Mn–Mn pairs at 3.19 Å.", "This is the lowest state found from eight collinear starts. The list's distances and energies, per Mn or Ti atom, are from rougher runs with fewer k-points, on the structure relaxed from parallel spins. Some spins of a parallel start turned over by themselves, so there is no relaxed parallel state to compare with. The list leaves out further states, from +189 up."]}}